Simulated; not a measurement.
{"formula": "Mn4AsP3", "space_group": "Pmm2", "property": "relaxed structure and formation energy", "method": {"name": "r²SCAN", "program": "dft", "known_error": "On magnetic metals in our tests, it missed measured formation enthalpies by 0.08 eV per atom and volumes by 2% on average. Its competing phases and elements may have used any of our builds. Put on one zero, their energies agreed within 0.13 meV per atom in nine of ten, but about one magnetic run in fifty ended in another state."}, "notes": ["A learned potential took the relaxation's first steps, and DFT finished it. No distortion of lower symmetry was looked for, except any that an order of spins or orbitals brings, so the crystal may be unstable against one.", "The hull is built from a list of measured and predicted phases of these elements, in the same method. Most of those were relaxed by a learned potential and then loosely by DFT, which in a few left the potential's cell as it was.", "In our tests the cohesive energies of 22 transition metals missed by 0.4 eV per atom on average, and a compound carries its elements' errors in proportion.", "The states at the Fermi level are averaged over about 0.1 eV.", "A label such as Mn1 counts that element's sites, in the structure's order.", "r²SCAN can give a metal moments that are too large, or that the real one lacks, and can choose the wrong order.", "r²SCAN's large moments on Mn made several metals' volumes over 5% too large in our tests."], "structure": {"cell": {"a": 3.517, "b": 5.656, "c": 6.032}, "sites": [["Mn", "2g", 0, 0.2543, 0], ["Mn", "2h", 0.5, 0.2576, 0.4797], ["As", "1a", 0, 0, 0.6544], ["P", "1b", 0, 0.5, 0.3262], ["P", "1c", 0.5, 0, 0.1547], ["P", "1d", 0.5, 0.5, 0.8209]], "relaxed_in": "r²SCAN", "before_relaxation": {"source": "a calculated one from the Materials Project", "space_group": "Pm", "cell": {"a": 5.272, "b": 3.245, "c": 5.91, "beta": 90}, "sites": [["Mn", "1a", 0, 0, 0], ["Mn", "1a", 0.4926, 0, 0.8959], ["Mn", "1b", 0.0122, 0.5, 0.3767], ["Mn", "1b", 0.4927, 0.5, 0.4918], ["As", "1a", 0.8119, 0, 0.617], ["P", "1a", 0.3123, 0, 0.2632], ["P", "1b", 0.1974, 0.5, 0.7704], ["P", "1b", 0.6936, 0.5, 0.1189]]}}, "values": {"formation_energy_eV_per_atom": -0.503, "energy_above_hull_meV_per_atom": 28, "cohesive_energy_eV_per_atom": 3.75, "band_gap_eV": 0.0, "states_at_fermi_level_per_eV_per_atom": 0.44, "unenhanced_sommerfeld_coefficient_mJ_per_K2_per_mol_of_atoms": 1.03, "density_g_per_cm3": 5.36, "volume_Å3_per_atom": 15.0, "magnetic_order": "antiferromagnetic", "kind_of_order_is_decided_in_this_method": true, "net_moment_μB_per_formula_unit": 0.0, "dimensions_of_bonding": 3, "is_polar": true, "nearest_neighbours_Å": {"Mn–P": 2.41, "Mn–As": 2.52}, "neighbours": {"Mn1": "5 P (1 at 2.41, 2 at 2.46 and 2 at 2.49 Å), 1 As at 2.53 Å and 2 Mn at 2.78 and 2.88 Å [MnP₅As octahedron]", "Mn2": "4 P (2 at 2.41, 1 at 2.44 and 1 at 2.47 Å), 2 As at 2.52 Å and 2 Mn at 2.74 and 2.91 Å [MnP₄As₂ octahedron]", "As": "6 Mn (4 at 2.52 and 2 at 2.53 Å)", "P1": "6 Mn at 2.41 Å", "P2": "6 Mn (2 at 2.44 and 4 at 2.46 Å)", "P3": "6 Mn (2 at 2.47 and 4 at 2.49 Å)"}, "lowest_mixture_of_other_formulas": [{"formula": "MnP", "space_group": "Pnma", "share_of_atoms": 0.75, "formation_energy_eV_per_atom": -0.558, "structure_is_from": "the Materials Project"}, {"formula": "MnAs", "space_group": "P6_3/mmc", "share_of_atoms": 0.25, "formation_energy_eV_per_atom": -0.446, "structure_is_from": "the Materials Project"}], "energy_above_that_mixture_meV_per_atom": 28}, "notes_on_the_results": {"notes": ["The crystal's relaxation began in space group Pm with 8 atoms in the primitive cell, and ended within 0.03 Å of the higher symmetry of space group Pmm2.", "Through its 1 As and 5 P, Mn1 shares faces with 2 Mn, edges with 6 Mn, and corners with 12 Mn (Mn–P/As–Mn 129 to 135°). Through its 2 As and 4 P, Mn2 shares faces with 2 Mn, edges with 6 Mn, and corners with 12 Mn (Mn–P/As–Mn 130 to 135°).", "The formation energy is relative to antiferromagnetic δ-Mn (lower in r²SCAN than its usual form), black As (not its usual form) and black P (measured enthalpies usually start from red P or else from white P, which lies higher).", "Another structure of this formula, one from the Materials Project in space group Pmm2 too but with its atoms arranged differently, lies 12 meV per atom below the crystal. That structure has a formation energy of −0.514 eV per atom and 14.8 Å³ per atom, and is listed with 8 atoms in its primitive cell. On its own mesh of k-points, that structure's gap is zero in r²SCAN (a full calculation may find another magnetic order, and a gap that differs by about 1 eV)."]}, "run_times": {"relaxation_and_ground_state": ["r²SCAN single point, 2 runs (8 atoms): 12 s (450 k-points, light settings) and 13 s (90 k-points, spin-polarised) on 4 vCPUs (AMD EPYC).", "r²SCAN single point, 66 runs (spin-polarised): from 9 s (8 atoms, 400 k-points, light settings) to 27 s (16 atoms, 243 k-points, light settings) on 16 vCPUs (AMD EPYC), summing to 16 min.", "r²SCAN relaxation, 17 runs (spin-polarised): from 23 s (8 atoms, 320 k-points, 5 steps) to 56 s (16 atoms, 192 k-points, 9 steps) on 16 vCPUs (AMD EPYC), summing to 11 min.", "r²SCAN single point with band energies (16 atoms, 350 k-points, bands at 262 k-points, spin-polarised): 72 s on 16 vCPUs (AMD EPYC).", "Together these used 7.5 vCPU-hours."]}}